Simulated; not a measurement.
{"formula": "Ca2MnO3(PO4)", "space_group": "Cm", "property": "altermagnetism and spin splitting", "method": {"name": "r²SCAN+U (U = 1.7 eV on Mn)", "program": "dft", "known_error": "Its classing of a given order agreed with a second analysis for all 137 antiferromagnets in our tests, so it is as sure as the calculated order and structure."}, "notes": ["The remaining notes are on the crystal's structure and ground state.", "In our tests on oxides, the gap in r²SCAN with a U missed measured ones by 0.5 eV on average, and was about as often too wide as too narrow.", "r²SCAN+U can choose the wrong magnetic order, or give one to a crystal that really has none."], "values": {"is_altermagnet": false, "largest_spin_moment_within_a_sphere_μB": 1.49}, "structure": {"cell": {"a": 6.995, "b": 9.161, "c": 4.756, "beta": 100.64}, "sites": [["Ca", "4b", 0, 0.1949, 0], ["Mn", "2a", 0.287, 0, 0.5837], ["P", "2a", 0.7269, 0, 0.4155], ["O", "2a", 0.1526, 0, 0.2586], ["O", "2a", 0.534, 0, 0.5433], ["O", "2a", 0.8879, 0, 0.6814], ["O", "4b", 0.2318, 0.3622, 0.2339], ["O", "4b", 0.2647, 0.1526, 0.7644]], "relaxed_in": "r²SCAN+U (U = 1.7 eV on Mn)", "starting_structure": "a calculated one from the Open Quantum Materials Database"}, "ground_state": {"method": "r²SCAN+U", "program": "dft", "energy_above_hull_meV_per_atom": 141, "magnetic_order": "antiferromagnetic"}, "notes_on_the_results": {"notes": ["In the calculated order, spins are opposed in all of the Mn–Mn pairs at 4.76 Å and in all at 5.76 Å. The real crystal's pattern can be another.", "It isn't an altermagnet, since a translation takes one spin's atoms to the other's, which makes the two spins' bands the same at every k-point. None of the orders that were searched is one."]}}